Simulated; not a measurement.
{"formula": "NH4NaMnP2O7·3H2O", "space_group": "Cc", "property": "relaxed structure and formation energy", "method": {"name": "r²SCAN+U (U = 1.7 eV on Mn)", "program": "dft", "known_error": "On oxides and halides with a U in our tests, it missed measured formation enthalpies by 0.03 eV per atom and volumes by 1% on average. Its competing phases and elements may have used any of our builds. Put on one zero, their energies agreed within 0.13 meV per atom in nine of ten, but about one magnetic run in fifty ended in another state."}, "notes": ["The hull is built from a list of measured and predicted phases of these elements, in the same method. Most of those were relaxed by a learned potential and then loosely by DFT, which in a few left the potential's cell as it was.", "The energies of the metals with a U, and of O₂, F₂ and Cl₂, each have a shift that is fitted to measured formation enthalpies.", "The formation energy leaves out zero-point energy, which matters with so much hydrogen, and in our tests those of compounds rich in N–H bonds lay 0.06 to 0.19 eV per atom below their measured enthalpies.", "A label such as P1 counts that element's sites, in the structure's order.", "Our list of phases has no other structure of this formula, so none was compared.", "In our tests on oxides of divalent Mn or Ni, the gap in r²SCAN with a U was mostly too narrow, by up to 1.8 eV.", "r²SCAN+U can choose the wrong magnetic order, or give one to a crystal that really has none."], "values": {"formation_energy_eV_per_atom": -1.59, "energy_above_hull_meV_per_atom": 0, "band_gap_eV": 4.19, "gap_is_direct": false, "least_direct_gap_eV": 4.29, "density_g_per_cm3": 2.43, "volume_Å3_per_atom": 8.86, "magnetic_order": "antiferromagnetic", "kind_of_order_is_decided_in_this_method": true, "net_moment_μB_per_formula_unit": 0.0, "dimensions_of_bonding": 3, "is_polar": true, "nearest_neighbours_Å": {"O–H": 0.97, "N–H": 1.02, "P–O": 1.51, "Mn–O": 2.15, "Na–O": 2.3}, "neighbours": {"Na": "7 O (6 at 2.30 to 2.51 and 1 at 2.85 Å)", "Mn": "6 O at 2.15 to 2.26 Å [MnO₆ octahedron, angles 82 to 102°]", "P1 and P2": "4 O at 1.51 to 1.64 Å", "O1": "2 H at 0.98 Å (106° apart), 1 Mn at 2.26 Å and 1 Na at 2.43 Å", "O2": "2 H at 0.97 and 0.98 Å (105° apart) and 2 Na at 2.36 and 2.39 Å (Na–O–Na 92°)", "O3, O4, O8 and O10": "1 P at 1.52 to 1.53 Å and 1 Mn at 2.17 to 2.23 Å (P–O–Mn 125 to 136°)", "O5": "1 P at 1.51 Å and 2 Na at 2.30 and 2.51 Å", "O6": "2 P at 1.61 and 1.64 Å (125° apart) and 1 Na at 2.85 Å", "O7": "2 H at 0.98 Å (101° apart)", "O9": "1 P at 1.52 Å, 1 Mn at 2.15 Å and 1 Na at 2.41 Å", "N": "4 H (1 at 1.02, 1 at 1.03 and 2 at 1.04 Å)", "H1, H3 and H7": "1 N at 1.03 to 1.04 Å, facing 1 O at 1.82 to 1.97 Å (N–H···O 155 to 178°)", "H2": "1 N at 1.02 Å, facing 1 O at 2.18 Å (N–H···O 165°)", "H4, H5, H6, H8, H9 and H10": "1 O at 0.97 to 0.98 Å, facing 1 O at 1.76 to 1.94 Å (O–H···O 146 to 177°)"}, "shortest_distances_of_other_pairs_Å": {"Na–Na": 3.41, "Na–Mn": 3.48}, "lowest_mixture_of_other_formulas": [{"formula": "NaH2PO4·2H2O", "space_group": "P2_12_12_1", "share_of_atoms": 0.35, "formation_energy_eV_per_atom": -1.61, "structure_is_from": "the Materials Project"}, {"formula": "(NH4)2HPO4", "space_group": "P2_1/c", "share_of_atoms": 0.32, "formation_energy_eV_per_atom": -1.106, "structure_is_from": "the Materials Project"}, {"formula": "Mn5(HPO4)2(PO4)2·4H2O", "space_group": "C2/c", "share_of_atoms": 0.195, "formation_energy_eV_per_atom": -1.94, "structure_is_from": "the Materials Project"}, {"formula": "NaMnPO4", "space_group": "Pnma", "share_of_atoms": 0.105, "formation_energy_eV_per_atom": -2.485, "structure_is_from": "the Materials Project"}, {"formula": "H2O", "space_group": "Cmc2_1", "share_of_atoms": 0.03, "formation_energy_eV_per_atom": -1.094, "structure_is_from": "the Materials Project"}], "energy_above_that_mixture_meV_per_atom": -1}, "measured": ["Measured at an unlisted temperature: a = 10.112 Å, b = 16.445 Å, c = 5.600 Å and β = 104.30° (Zeitschrift für Kristallographie 219, 93, 2004; COD 8104012). The relaxed volume is 1.8% smaller. In the measured cell, the relaxed fractional coordinates put every atom but H within 0.12 Å of its measured place, and every H within 0.38 Å. A measured place of H is often rough, above all where it was found with X-rays, which hardly see H and put it too near the atom that it is bonded to.", "Measured: volume 9.02 Å³/atom (diffraction)."], "structure": {"cell": {"a": 10.067, "b": 16.268, "c": 5.575, "beta": 103.93}, "sites": [["Na", "4a", 0.0053, 0.0606, 0.0015], ["Mn", "4a", 0.0378, 0.2569, 0.7725], ["P", "4a", 0.3312, 0.3727, 0.9028], ["P", "4a", 0.3508, 0.2123, 0.6939], ["O", "4a", 0.1506, 0.1811, 0.0989], ["O", "4a", 0.1553, 0.0375, 0.7353], ["O", "4a", 0.1764, 0.3605, 0.8579], ["O", "4a", 0.1958, 0.2023, 0.5991], ["O", "4a", 0.3646, 0.4559, 0.8134], ["O", "4a", 0.3819, 0.3096, 0.7132], ["O", "4a", 0.405, 0.038, 0.2492], ["O", "4a", 0.403, 0.177, 0.9538], ["O", "4a", 0.4085, 0.3488, 0.1619], ["O", "4a", 0.4285, 0.1806, 0.5111], ["N", "4a", 0.1418, 0.4356, 0.3189], ["H", "4a", 0.0552, 0.4724, 0.2898], ["H", "4a", 0.1476, 0.4018, 0.4763], ["H", "4a", 0.1355, 0.3971, 0.1696], ["H", "4a", 0.1581, 0.0915, 0.6617], ["H", "4a", 0.1591, 0.1949, 0.2738], ["H", "4a", 0.2441, 0.1757, 0.08], ["H", "4a", 0.2279, 0.4728, 0.3381], ["H", "4a", 0.2429, 0.0119, 0.7349], ["H", "4a", 0.3958, 0.0691, 0.0966], ["H", "4a", 0.4133, 0.0831, 0.3698]], "relaxed_in": "r²SCAN+U (U = 1.7 eV on Mn)", "before_relaxation": {"source": "a measured one from the Crystallography Open Database", "space_group": "Cc", "cell": {"a": 10.112, "b": 16.445, "c": 5.6, "beta": 104.3}, "sites": [["Na", "4a", 0, 0.0604, 0], ["Mn", "4a", 0.0403, 0.2557, 0.7726], ["P", "4a", 0.3313, 0.3727, 0.9041], ["P", "4a", 0.3526, 0.2144, 0.6937], ["O", "4a", 0.1504, 0.1794, 0.1014], ["O", "4a", 0.1552, 0.0359, 0.7347], ["O", "4a", 0.1789, 0.3584, 0.8689], ["O", "4a", 0.1985, 0.2027, 0.6044], ["O", "4a", 0.3615, 0.455, 0.8137], ["O", "4a", 0.3794, 0.3109, 0.7122], ["O", "4a", 0.4067, 0.0383, 0.2549], ["O", "4a", 0.4101, 0.1798, 0.9505], ["O", "4a", 0.4126, 0.3502, 0.1603], ["O", "4a", 0.4276, 0.185, 0.5074], ["N", "4a", 0.1381, 0.4292, 0.3253], ["H", "4a", 0.0641, 0.477, 0.3151], ["H", "4a", 0.1281, 0.383, 0.4581], ["H", "4a", 0.1321, 0.384, 0.1841], ["H", "4a", 0.1361, 0.077, 0.6561], ["H", "4a", 0.1531, 0.188, 0.2641], ["H", "4a", 0.2351, 0.175, 0.0911], ["H", "4a", 0.2361, 0.458, 0.3431], ["H", "4a", 0.2471, 0.009, 0.7311], ["H", "4a", 0.3791, 0.059, 0.1271], ["H", "4a", 0.4169, 0.0848, 0.3647]]}}, "notes_on_the_results": {"notes": ["DFT reaches this structure both by itself and after a learned potential has taken the relaxation's first steps. No distortion of lower symmetry was looked for, except any that an order of spins or orbitals brings, so the crystal may be unstable against one.", "Through its 7 O, Na shares edges with 2 Na, 1 Mn and 1 P, and corners with 3 P. Through its 6 O, Mn shares an edge with 1 Na, and corners with 5 P. Through its 4 O, P1 shares an edge with 1 Na, and corners with 2 Na, 2 Mn and 1 P (P–O–P 125°). Through its 4 O, P2 shares corners with 1 Na, 3 Mn and 1 P (P–O–P 125°). That count leaves out N.", "The formation energy is relative to bcc Na, Mn's fitted energy, black P (measured enthalpies usually start from red P or else from white P, which lies higher), O₂'s fitted energy, N₂ molecules and H₂ molecules.", "The relaxed crystal is itself among the listed phases, one from the Materials Project, and the Materials Project or the COD lists a sample in its space group.", "Occupations of the d shells' natural orbitals, out of 1 for each spin, with U = 1.7 eV on Mn: Mn, majority 1.00 × 3, 0.99 × 2 and minority 0.08, 0.07, 0.02 × 3.", "The band gap is indirect, from the zone-boundary point k = (0, 1, 0.5) to Γ. The least direct gap lies at Γ. Here k is in the reciprocal axes of the conventional cell."]}, "run_times": {"relaxation_and_ground_state": ["The learned potential PET-OMat, first guess at the structure, which DFT may not use (50 atoms): 19 s on 4 vCPUs (AMD EPYC).", "r²SCAN+U single point, 14 runs (spin-polarised): from 16 s (50 atoms, 24 k-points, light settings) to 47 s (100 atoms, 24 k-points, light settings) on 16 vCPUs (AMD EPYC), summing to 5.6 min.", "r²SCAN+U relaxation, 4 runs (50 atoms, spin-polarised): from 36 s (16 k-points, 8 steps) to 1.7 min (112 k-points, 2 steps) on 16 vCPUs (AMD EPYC), summing to 4.6 min.", "r²SCAN+U single point with band energies, 2 runs (50 atoms, 112 k-points, spin-polarised): 89 s (bands at 14 k-points) and 2.7 min (bands at 70 k-points) on 16 vCPUs (AMD EPYC).", "Together these used 3.9 vCPU-hours."]}}